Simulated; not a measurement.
{"formula": "VSbO4", "space_group": "Pnna", "property": "lattice thermal conductivity", "of": {"temperature_K": 300}, "method": {"name": "harmonic phonons by finite displacements in r²SCAN", "program": "Our DFT code for the forces and phonopy 4.13 for the interpolation, with our own scripts for the force constants and sums", "known_error": "In our tests of r²SCAN, 11 of 136 crystals with a measured structure had an imaginary mode, and in 7 crystals whose lowest mode was at 20i to 73i cm⁻¹, VASP's lay within 9 cm⁻¹ of it."}, "notes": ["The values leave out spin–orbit coupling.", "The remaining notes are on the crystal's structure and ground state.", "The gap in r²SCAN is typically 20 to 30% too narrow, by our tests."], "caution": "Some of these results are doubtful; see the notes after them.", "structure": {"cell": {"a": 5.531, "b": 11.317, "c": 4.79}, "sites": [["V", "4d", 0.1555, 0.25, 0.25], ["Sb", "4c", 0.25, 0, 0.7019], ["O", "8e", 0.0789, 0.0986, 0.4105], ["O", "8e", 0.1602, 0.7021, 0.4982]], "relaxed_in": "r²SCAN", "starting_structure": "a guess, made by putting other elements into another crystal's structure, and relaxing or resizing it with learned potentials"}, "values": {"conductivity_W_per_m_K": null}, "ground_state": {"method": "r²SCAN", "program": "our DFT code", "energy_above_hull_meV_per_atom": 22, "magnetic_order": "none"}, "notes_on_the_results": {"notes": ["No conductivity was calculated, since the Boltzmann equation needs every phonon to be real.", "There are imaginary modes at 1 of the 8 wavevectors that were calculated. The lowest calculated mode is 15i cm⁻¹ at Γ. It has 56% of its kinetic energy on O and 42% on Sb. O moves furthest. So the crystal would probably distort at 0 K, unless zero-point motion prevents it. Heat can make such a structure stable, which harmonic phonons can't show.", "The remaining notes are on the crystal's structure and ground state.", "The crystal lies 22 meV per atom above another structure of this formula, one from the Materials Project in space group I4_1md."]}, "run_times": {"this_property": ["Our DFT code, r²SCAN single point (24 atoms, 96 k-points): 38 s on 4 vCPUs (Intel Xeon).", "Our DFT code, r²SCAN single point, 87 runs: from 14 s (24 atoms, 96 k-points) to 94 s (48 atoms, 48 k-points) on 16 vCPUs, summing to 64 min.", "Our DFT code, r²SCAN DFPT permittivity and Born charges with their ground state (24 atoms, 48 k-points, further k-points of its own for the field's response): 19 s on 16 vCPUs (AMD EPYC).", "phonopy, phonon spectrum and thermal properties from given force constants (24 atoms): 4 s on 4 vCPUs (AMD EPYC).", "phonopy, phonon density of states from given force constants (24 atoms): 2 s on 4 vCPUs (AMD EPYC).", "Together these used 17 vCPU-hours."]}}